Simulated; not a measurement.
{"film": "Ir", "face": "Ir(211)", "precursor": "Ir(acac)(CO)2", "co_reactants": ["NH3"], "abbreviations": {"Hacac": "acetylacetone (enol), C5H8O2", "acac": "acetylacetonate, C5H7O2"}, "about": "A calculated cycle of thermal atomic layer deposition (ALD), in growth on one face of the film itself, so it says nothing of nucleation on another material. Its values are calculated, and use a measurement only where they say so. The precursor and the process may never have been tried, and volatility wasn't calculated. * marks an adsorbed species, (g) a gas and (s) a solid. Formulas show which atoms are joined, and no multiple bonds.", "caveat": "In rev-vdW-DF2's tests of this slab with Cl, CO and an adatom, a finer k-mesh than the energies' moved an energy of adsorption by up to 0.008 eV (0.4%), a wider cell (where the site was the same) by 0.009 eV (0.5%), and more held layers by 0.02 eV (1.2%), where the percentages are of those energies' mean size.", "series": ["Thermal ALD on Ir(211) with NH3, in which the metal's precursor changes", "Thermal ALD on Ir(211) from Ir(acac)(CO)2, in which the co-reactant changes", "Thermal ALD from Ir(acac)(CO)2 and NH3, in which the film or its face changes"], "conditions": "Ir(acac)(CO)2 at 10 Pa for 2 s, then NH3 at 100 Pa for 10 s, each followed by 5 s in vacuum.", "method": {"slab": "The slab was cut from the crystal at rev-vdW-DF2's lattice (a = 3.859 Å), and is 8.5 Å thick, with its lowest 50% of atoms held. It has (111) terraces three atoms wide, between (100) steps.", "dft": "Plane-wave PAW DFT in our DFT code. Each adsorbed fragment and each step was calculated alone on a slab about 11 to 14 Å wide. Learned potentials proposed poses and paths, and rev-vdW-DF2 gave the structures and the adsorbates' harmonic vibrations. r²SCAN+rVV10, optB88-vdW and RPBE are single points on those. optB88-vdW is close kin to rev-vdW-DF2, so their agreement shows little. RPBE has no dispersion, and can leave a molecule unbound on those structures, which acts as a false barrier to its landing, so its kinetics means little for bulky precursors.", "network": "The steps were listed by rule: the loss of each ligand, the scissions of small fragments, chosen transfers of H and of ligands, and the ways to volatile products. A step outside that list may be faster. A metal complex or silane that any of our cycles doses is taken only in the pose in which it lands, even where a step makes it on the face. Some have a form that is lower by 0.2 to about 2 eV, so such a step can be far too slow. A larger ligand breaks down only by the one or two routes that a rough search with the learned potential PET-MAD found easiest, and takes H in one order. That choice matters: for one Ru precursor, adding other cycles' carbon fragments cut the growth 7 to 600 times, and the precursor's own deposition thousands of times.", "rates": "Harmonic transition-state theory, on the adsorbates' own modes less a saddle's lowest, with those under 50 cm⁻¹ raised to that, and ideal gases with their full entropy. There's no tunnelling, and equivalent paths count once. Diffusion and a molecule's landing in its adsorbed state are assumed to have no barrier. An atom joins or leaves a solid, with no barrier, as a bare adatom. On a flat face a lone one usually lies well above the solid, so the last ligand may leave more easily at a real step or island. A metal atom can also do so with one of the face's O, as at a kink, and in a further run with one halogen. Either can give etching, which may or may not be real. Where DFT's layers of a compound film's own elements, or of Al or Zn, gather into islands, atoms also pass straight between those and the solids, which can speed etching as well as growth, though a step's values are a lone adatom's. Other atoms first have to leave theirs.", "simulation": "Our own mean-field rate equations, with 15 sites a nm² and nothing fitted to measurements, ran from the clean face for up to 100 cycles. Residues can go on building up for thousands, so even a growth that isn't marked as still changing may later fall, or stop. By-products never return, one with a metal, Si or B but no C or H leaves no faster than its vapour pressure in that functional allows (where it isn't also a reactant, and the calculated solids and 100 Pa of O2 can make it up; RPBE's is often many powers of ten above the others', and can give false etching), and the face keeps its structure. In a cycle, residues stay on top and block the face, and a solid that their chemical potentials favour is only noted. The precursor was also run by itself, on the steps that all its cycles on this face share, and once more with its metal's carbides, nitrides, oxides and phosphides free to grow and one atomic layer of the film within reach. Any carbon of its own can also become graphite, with no barrier, in a third such run, and in no other. In those three its own O, and its N except on a nitride, are crowded as its other fragments are. No other solid has a surface of its own, so the model can miss the growth of an oxide that ends a real window. The cycles ended sooner only where they repeated exactly, or were very slow to integrate. Any others are marked as still changing if their deposit varied by over 5% plus 0.005 atoms a nm² in the last 30, unless they swing. A swing's mean can depend on the time steps. Bare foreign adatoms that are under 1e-20 a site name no solid, unless the face also holds islands of them, or bare carbon chains.", "crowding": "A fragment's binding weakens as in DFT's layers of it, or of one with the same two or more atoms other than H, and steeply beyond the densest, which a small cell can make too sharp for a large ligand. Any other, and NH3, is raised by the layer's spreading pressure times its van der Waals footprint, and if it's volatile by at most its binding. Any attraction in DFT's layers is left out, unless single atoms gather into islands. A gas with a calculated vapour pressure counts as volatile above 1e-4 Pa, a sharp switch that can itself start or stop the growth. Only this cycle's own layers lend their curves, so another cycle on this face may crowd the same fragment differently. A molecule that may lie on top of the layer takes almost no room, so one that evaporates slowly can pile up past a layer. A metal complex's saddle is raised as its reactants are, and any other by the mean of its two sides. There are no hydrogen bonds between unlike species, so NH3 and H2O are hindered too much. In 5678 of our rev-vdW-DF2 calculations of a fragment or a saddle in a layer of another, made after this rule was chosen, the mean rise was 0.52 eV, and 0.80 eV by this rule, whose mean error was 0.50 eV (77% of the rises' mean size). 40% of those layers were of O, CO, Cl or F, and 75% on pure metals. A full layer can jam, since a step's products need their whole size in it, which can give a false lack of growth. Growth can be very sensitive to those sizes: making one residue 7% smaller cut one cycle's a hundredfold, and giving fragments that differ only in H their own sizes, in place of one, moved some onsets by over 200 K, in several functionals alike. The model also assumes that H crowds only H, that bare metal atoms crowd only each other, that a co-reactant's own O, N, halogen, Si, B, Al or Zn species crowd only each other (but for O beside a halide or oxide precursor), and that all the rest crowd each other. In DFT's layers those groups do crowd each other. The assumption stands in for a real layer's defects and for reactions on top of it, so the groups' amounts can add up to more than a real face holds. One further run has a single group. Where a layer was calculated in two cells, and its lone fragment binds more strongly in the wider one than in the narrower, that gain is left out, as is any smaller repulsion."}, "checks_against_measurements": ["This model missed our pass mark against published processes (70% of each outcome right, and temperatures within 50 K, better than guessing their median and 75% in order). So did an earlier version, whose cases guided its changes. It ran at its own doses, on flat faces, and is fitted to no case, but wasn't built blind to any. Growth counted, self-limited or not, at any temperature that the paper tried, unless one foreign solid stayed favoured. The figures are rev-vdW-DF2's. Its new cases are too few for a pass. Of 6 processes that grew the metal, it grew it in 3, but all of those are just old cases with one more dose. In 6 that grew an oxide or a nitride, it grew no metal, but nothing else either. For 7 precursors, its temperatures of decomposition were a mean 219 K from the published ones (42% of the absolute temperature; +162 K with its sign), or 120 K (23%; +40 K) if their carbon can become graphite, against 85 K for guessing their median. Many of the published ones are only upper bounds, and one is disputed. On the old cases, which are no test of the changes, it grew the metal in 19 of the 24 that did (RPBE in 4, and rev-vdW-DF2 in 2 if every adsorbate crowds every other), and wrongly in 3 of the 11 that didn't. It was off by 78 K (16%; +58 K) in 18 lowest reported temperatures of growth, against 47 K for guessing, and by 267 K (50%; +255 K) in 8 of decomposition, or 126 K (24%; +37 K) with graphite, against 86 K. Temperatures outside 50 to 650 °C count as those ends, and without graphite 9 of the 15 precursors didn't decompose below 650 °C. Most of the processes that grew the metal burn the ligands of Ru, Rh or Ir, and none confirms the model's growth from a chloride, or of a silicide or an aluminide.", "Against the tabulated enthalpies of 26 whole reactions of 12 precursors (halides, carbonyls and RuO₄), for each molecule of precursor, the mean absolute error was 1.57 eV (47% of the mean size) in rev-vdW-DF2, 1.59 (47%) in r²SCAN+rVV10, 1.94 (57%) in optB88-vdW and 1.76 (52%) in RPBE. Every one was too far uphill in every method, so the methods' spread doesn't show this error. VASP repeated three of them in all but RPBE, and was a further 0.05 to 0.36 eV uphill (2% to 13% of the error). In rev-vdW-DF2, 93 differences between them of over 0.3 eV (5.1 on average) were 15% off, and 95% had the right sign. So rev-vdW-DF2 missed our pass mark (0.5 eV and 15%). For 3 that burn two precursors' ligands, the mean absolute error was 5.53 eV (8.9% of the mean size) in rev-vdW-DF2, 4.46 (7.1%) in r²SCAN+rVV10, 5.67 (9.1%) in optB88-vdW and 4.88 (7.8%) in RPBE. So rev-vdW-DF2 missed our pass mark (the same).", "Against 15 barriers of small molecules on Ru, Rh, Ir and NiAl, derived from measurements (three are those of functionals that match molecular beams, one of them RPBE), the mean absolute error was 0.41 eV (46% of the mean size) in rev-vdW-DF2, 0.50 (55%) in r²SCAN+rVV10, 0.35 (39%) in optB88-vdW and 0.16 (18%) in RPBE. On average rev-vdW-DF2 put the 7 from the gas 0.56 eV (77%) too low, the 5 splittings on the surface 0.29 eV (31%) too low and the 3 recombinations 0.28 eV (22%) too high. In rev-vdW-DF2, 29 differences between them of over 0.2 eV (0.87 on average) were 58% off, and 86% had the right sign. So rev-vdW-DF2 missed our pass mark (0.2 eV and 25%, with differences under 50% off and 85% right in sign). RPBE met it. Trends between faces are barely tested. No measured case had a halogen, a precursor or a large ligand, or was on Mo or a silicide.", "Against 9 binding energies of H, O and small molecules on Ru, Rh and Ir, derived from measurements, the mean absolute error was 0.33 eV (29% of the mean size) in rev-vdW-DF2, 0.49 (43%) in r²SCAN+rVV10, 0.33 (29%) in optB88-vdW and 0.29 (25%) in RPBE. In rev-vdW-DF2, all of them were too strong. RPBE's error is mostly that of NH₃ and two alkanes, which it binds too weakly or not at all. In rev-vdW-DF2, 7 differences between them of over 0.2 eV (0.61 on average) were 25% off, and 100% had the right sign. So rev-vdW-DF2 missed our pass mark (0.2 eV and 25%, with differences under 50% off and 85% right in sign). Trends between faces are barely tested. No measured case had a halogen, a precursor or a large ligand, or was on Mo or a compound."], "this_network": {"fragments": 73, "steps": {"with a saddle": 110, "with no saddle on their lowest proposed path": 3}, "layers": 17}, "how_steps_are_given": "Each functional's list is the reaction energy and the barrier (electronic, in eV), and log10 of the rate constant per second at 200, 300 and 400 °C. All are for the bare face, and count from reactants that lie apart, so crowding changes them. A rate is the constant times each reactant's coverage, and a landing's is for one site at its dose's pressure. The bonds and the prefactor are rev-vdW-DF2's, and the prefactor goes with the electronic barrier at 300 °C. The lists of fastest steps rank only scissions, chosen transfers and desorption, and not additions or most other reverse steps, which may be faster.", "cycle": {"simulation": "rev-vdW-DF2's at 350 °C", "outcome": "self-limited growth", "its last cycle's balance for each Ir atom, to two figures, without traces but with side reactions, which an endless supply of gas can make huge": "Ir(acac)(CO)2(g) + 11000 NH3(g) → Ir(s) + 0.42 CH2CO(g) + 0.1 C2H2(g) + 2.3 HCN(g) + 3.6 CO(g) + 17000 H2(g) + 5600 N2(g)", "route": "One closed route along that cycle's net flows, for one unit of Ir. Others run beside it, so its net reaction needn't be the balance.", "net": {"reaction": "Ir(acac)(CO)2(g) + 3 NH3(g) → Ir(s) + 3 HCN(g) + 4 CO(g) + 13/2 H2(g)", "electronic energy, and free energy at 200, 300 and 400 °C with each gas at 1 bar, in eV": {"rev-vdW-DF2": [10.9, 2.93, 1.63, 0.32], "r²SCAN+rVV10": [12.04, 4.06, 2.76, 1.45], "optB88-vdW": [10.5, 2.53, 1.23, -0.08], "RPBE": [10.1, 2.13, 0.83, -0.48]}, "agreement": "The functionals agree on the sign at 300 °C, where they differ by up to 1.93 eV, or 120% of its mean size.", "by_other_methods": {"about": "Enthalpy at 298 K, partly from measurement. The gases and the solid's free atoms are in each method, in Gaussians, with rev-vdW-DF2's vibrations. The atoms condense by their elements' measured enthalpies of sublimation (CRC Handbook, 2000), and a compound forms from its elements in rev-vdW-DF2. It has no spin–orbit coupling, whose lowering of a heavy atom would put deposition further downhill. No rate or simulation uses it. Against the tabulated enthalpies of 12 reductions of gaseous halides and oxides by H₂, the mean absolute error was 0.46 eV (20% of the mean size) in ωB97M-V, 0.55 (23%) in ωB97M(2) and 0.35 (15%) in CCSD(T). So ωB97M-V missed our pass mark (0.5 eV and 15%). On the 26 reactions by which the slabs' methods were checked, the mean absolute error was 0.72 eV (21% of the mean size) in ωB97M-V, 0.85 (25%) in ωB97M(2) and 0.32 (9.4%) in CCSD(T). On the 3 that burn ligands, the mean absolute error was 1.68 eV (2.7% of the mean size) in ωB97M-V, 1.68 (2.7%) in ωB97M(2) and 0.32 (2.1%) in CCSD(T) (on the 1 that gave a value). No scored case had Rh or Ir.", "enthalpy_at_25_°C_eV": {"CCSD(T)": 7.91, "ωB97M-V": 8.24, "ωB97M(2)": 8.66}}}, "doses": [{"dose": "Ir(acac)(CO)2", "sum": "Ir(acac)(CO)2(g) → Ir(s) + 4 CO(g) + 7/2 H2(g) + 3/2 C2*", "steps": [{"step": "Ir(acac)(CO)2(g) → Ir(acac)(CO)2*", "rev-vdW-DF2": [-4.36, 0.0, 3.6, 3.6, 3.6], "r²SCAN+rVV10": [-5.1, 0.0, 3.6, 3.6, 3.6], "optB88-vdW": [-4.24, 0.0, 3.6, 3.6, 3.6], "RPBE": [-1.97, 0.0, 3.6, 3.6, 3.6]}, {"step": "Ir(acac)(CO)2* → Ir(CO)2* + acac*", "rev-vdW-DF2": [-0.71, 0.06, 12.4, 12.5, 12.5], "r²SCAN+rVV10": [-0.69, 0.1, 11.9, 12.1, 12.2], "optB88-vdW": [-0.63, 0.04, 12.6, 12.7, 12.7], "RPBE": [-1.01, 0.0, 13.0, 13.1, 13.1], "bonds_at_the_saddle": "Ir–O 2.85 Å", "log10_prefactor": 13.0}, {"step": "acac* → CH3C(CH)O* + CH3CO*", "rev-vdW-DF2": [-0.55, 0.65, 6.5, 7.7, 8.5], "r²SCAN+rVV10": [-0.6, 0.68, 6.2, 7.4, 8.3], "optB88-vdW": [-0.56, 0.64, 6.7, 7.8, 8.6], "RPBE": [-0.72, 0.66, 6.5, 7.6, 8.5], "bonds_at_the_saddle": "C–C 2.10 Å", "log10_prefactor": 13.4}, {"step": "CH3C(CH)O* → CH3CO* + CH*", "rev-vdW-DF2": [-0.5, 1.0, 2.5, 4.3, 5.5], "r²SCAN+rVV10": [-0.59, 1.05, 2.0, 3.9, 5.2], "optB88-vdW": [-0.44, 1.09, 1.6, 3.5, 4.9], "RPBE": [-0.51, 1.11, 1.4, 3.4, 4.7], "bonds_at_the_saddle": "C–C 1.78 Å", "log10_prefactor": 13.1}, {"step": "Ir(CO)2* → Ir(CO)* + CO*", "rev-vdW-DF2": [-0.34, 0.08, 12.1, 12.2, 12.3], "r²SCAN+rVV10": [-0.41, 0.05, 12.3, 12.4, 12.5], "optB88-vdW": [-0.35, 0.06, 12.2, 12.3, 12.4], "RPBE": [-0.48, 0.05, 12.4, 12.5, 12.5], "bonds_at_the_saddle": "Ir–C 2.37 Å", "log10_prefactor": 12.9}, {"step": "CH3CO* → CH2CO* + H*", "times": "2", "rev-vdW-DF2": [0.04, 1.0, 3.5, 5.1, 6.2], "r²SCAN+rVV10": [0.0, 0.93, 4.3, 5.7, 6.8], "optB88-vdW": [0.1, 1.11, 2.3, 4.1, 5.4], "RPBE": [0.13, 1.13, 2.2, 4.0, 5.3], "bonds_at_the_saddle": "C–H 1.49 Å", "log10_prefactor": 13.9}, {"step": "CH2CO* → CO* + CH2*", "times": "2", "rev-vdW-DF2": [-1.27, 0.03, 12.3, 12.3, 12.3], "r²SCAN+rVV10": [-1.44, 0.0, 12.6, 12.6, 12.6], "optB88-vdW": [-1.28, 0.05, 12.1, 12.2, 12.2], "RPBE": [-1.38, 0.02, 12.4, 12.4, 12.4], "bonds_at_the_saddle": "C–C 1.54 Å", "log10_prefactor": 12.6}, {"step": "Ir(CO)* → Ir* + CO*", "rev-vdW-DF2": [-0.03, 0.45, 8.0, 8.8, 9.3], "r²SCAN+rVV10": [-0.07, 0.46, 7.9, 8.7, 9.3], "optB88-vdW": [-0.03, 0.46, 7.8, 8.6, 9.2], "RPBE": [-0.01, 0.52, 7.1, 8.1, 8.8], "bonds_at_the_saddle": "Ir–C 2.41 Å", "log10_prefactor": 12.7}, {"step": "CO* → CO(g)", "times": "4", "rev-vdW-DF2": [2.45, 2.45, -9.7, -5.3, -2.3], "r²SCAN+rVV10": [2.71, 2.71, -12.5, -7.6, -4.2], "optB88-vdW": [2.4, 2.4, -9.1, -4.8, -1.9], "RPBE": [2.14, 2.14, -6.4, -2.6, 0.1], "log10_prefactor": 16.2}, {"step": "CH2* → CH* + H*", "times": "2", "rev-vdW-DF2": [-0.4, 0.49, 8.3, 9.0, 9.6], "r²SCAN+rVV10": [-0.51, 0.47, 8.5, 9.3, 9.8], "optB88-vdW": [-0.3, 0.57, 7.5, 8.4, 9.0], "RPBE": [-0.27, 0.56, 7.5, 8.4, 9.1], "bonds_at_the_saddle": "C–H 1.22 Å", "log10_prefactor": 13.4}, {"step": "CH* → C* + H*", "times": "3/2", "rev-vdW-DF2": [0.05, 0.94, 4.4, 6.0, 7.1], "r²SCAN+rVV10": [-0.08, 0.89, 4.9, 6.4, 7.4], "optB88-vdW": [0.09, 0.99, 3.9, 5.5, 6.7], "RPBE": [0.12, 0.99, 3.9, 5.5, 6.7], "bonds_at_the_saddle": "C–H 1.51 Å", "log10_prefactor": 14.2}, {"step": "CH* + C* → CHC*", "times": "3/2", "rev-vdW-DF2": [-0.23, 1.12, 1.4, 3.5, 4.9], "r²SCAN+rVV10": [-0.16, 1.18, 0.8, 3.0, 4.5], "optB88-vdW": [-0.19, 1.12, 1.4, 3.4, 4.9], "RPBE": [-0.15, 1.17, 0.9, 3.0, 4.5], "bonds_at_the_saddle": "C–C 2.28 Å", "log10_prefactor": 13.3}, {"step": "CHC* → C2* + H*", "times": "3/2", "rev-vdW-DF2": [0.2, 1.07, 3.0, 4.9, 6.1], "r²SCAN+rVV10": [0.09, 1.04, 3.3, 5.1, 6.3], "optB88-vdW": [0.26, 1.13, 2.4, 4.3, 5.7], "RPBE": [0.26, 1.14, 2.4, 4.3, 5.6], "bonds_at_the_saddle": "C–H 1.53 Å", "log10_prefactor": 14.3}, {"step": "2 H* → H2*, with no saddle by assumption", "times": "7/2", "note": "Many starts of H2* fell apart as they relaxed on the learned potential PET-MAD, so the simulation lets it split and rejoin with no saddle, beside any path that has one. DFT didn't test that.", "reaction_energy_eV": {"rev-vdW-DF2": 1.48, "r²SCAN+rVV10": 1.76, "optB88-vdW": 1.35, "RPBE": 1.31}}, {"step": "H2* → H2(g)", "times": "7/2", "rev-vdW-DF2": [0.06, 0.06, 11.6, 11.6, 11.5], "r²SCAN+rVV10": [0.07, 0.07, 11.5, 11.5, 11.4], "optB88-vdW": [0.07, 0.07, 11.4, 11.4, 11.4], "RPBE": [-0.02, 0.0, 12.4, 12.2, 12.1], "log10_prefactor": 12.1}, {"step": "Ir* → Ir(s)", "reaction_energy_eV": {"rev-vdW-DF2": -0.52, "r²SCAN+rVV10": -0.51, "optB88-vdW": -0.49, "RPBE": -0.47}}]}, {"dose": "NH3", "sum": "3 NH3(g) + 3/2 C2* → 3 HCN(g) + 3 H2(g)", "steps": [{"step": "NH3(g) → NH3*", "times": "3", "rev-vdW-DF2": [-1.46, 0.0, 5.3, 5.2, 5.2], "r²SCAN+rVV10": [-1.63, 0.0, 5.3, 5.2, 5.2], "optB88-vdW": [-1.43, 0.0, 5.3, 5.2, 5.2], "RPBE": [-0.95, 0.0, 5.3, 5.2, 5.2]}, {"step": "NH3* → NH2* + H*", "times": "3", "rev-vdW-DF2": [-0.61, 0.92, 4.3, 5.8, 6.8], "r²SCAN+rVV10": [-0.71, 0.9, 4.5, 5.9, 6.9], "optB88-vdW": [-0.57, 0.96, 3.8, 5.3, 6.4], "RPBE": [-0.53, 0.99, 3.5, 5.1, 6.2], "bonds_at_the_saddle": "N–H 1.37 Å", "log10_prefactor": 13.8}, {"step": "NH2* → NH* + H*", "times": "3", "rev-vdW-DF2": [0.11, 1.38, 0.6, 2.8, 4.4], "r²SCAN+rVV10": [0.07, 1.41, 0.3, 2.5, 4.1], "optB88-vdW": [0.14, 1.44, -0.1, 2.2, 3.9], "RPBE": [0.14, 1.51, -0.8, 1.6, 3.4], "bonds_at_the_saddle": "N–H 1.48 Å", "log10_prefactor": 14.9}, {"step": "NH* → H* + N*", "times": "3", "rev-vdW-DF2": [-0.14, 1.17, 2.2, 4.1, 5.4], "r²SCAN+rVV10": [-0.24, 1.15, 2.4, 4.2, 5.5], "optB88-vdW": [-0.11, 1.23, 1.5, 3.5, 4.9], "RPBE": [-0.13, 1.27, 1.0, 3.1, 4.6], "bonds_at_the_saddle": "N–H 1.41 Å", "log10_prefactor": 14.3}, {"step": "C2* + H* → CHC*", "times": "3/2", "rev-vdW-DF2": [-0.2, 0.87, 3.8, 5.4, 6.6], "r²SCAN+rVV10": [-0.09, 0.95, 2.9, 4.7, 6.0], "optB88-vdW": [-0.26, 0.87, 3.8, 5.4, 6.6], "RPBE": [-0.26, 0.87, 3.8, 5.4, 6.6], "bonds_at_the_saddle": "C–H 1.53 Å", "log10_prefactor": 13.1}, {"step": "CHC* → CH* + C*", "times": "3/2", "rev-vdW-DF2": [0.23, 1.35, -0.8, 1.7, 3.4], "r²SCAN+rVV10": [0.16, 1.33, -0.7, 1.8, 3.5], "optB88-vdW": [0.19, 1.31, -0.4, 1.9, 3.6], "RPBE": [0.15, 1.32, -0.5, 1.9, 3.6], "bonds_at_the_saddle": "C–C 2.28 Å", "log10_prefactor": 13.5}, {"step": "CH* → C* + H*", "times": "3/2", "values": "as above"}, {"step": "C* + N* → CN*", "times": "3", "rev-vdW-DF2": [0.1, 1.28, -0.5, 1.8, 3.5], "r²SCAN+rVV10": [0.18, 1.38, -1.7, 0.9, 2.7], "optB88-vdW": [0.16, 1.32, -1.0, 1.5, 3.2], "RPBE": [0.27, 1.41, -1.9, 0.7, 2.5], "bonds_at_the_saddle": "C–N 2.09 Å", "log10_prefactor": 13.1}, {"step": "CN* + H* → HCN*", "times": "3", "rev-vdW-DF2": [0.4, 0.92, 3.3, 5.0, 6.3], "r²SCAN+rVV10": [0.54, 0.98, 2.7, 4.5, 5.8], "optB88-vdW": [0.24, 0.92, 3.3, 5.0, 6.2], "RPBE": [0.12, 0.92, 3.3, 5.0, 6.2], "bonds_at_the_saddle": "C–H 1.49 Å", "log10_prefactor": 13.1}, {"step": "HCN* → HCN(g)", "times": "3", "rev-vdW-DF2": [2.01, 2.01, -4.5, -0.9, 1.6], "r²SCAN+rVV10": [2.27, 2.27, -7.3, -3.2, -0.4], "optB88-vdW": [1.92, 1.92, -3.6, -0.1, 2.3], "RPBE": [1.42, 1.42, 1.8, 4.3, 6.0], "log10_prefactor": 16.7}, {"step": "2 H* → H2*, with no saddle by assumption", "times": "3", "values": "as above"}, {"step": "H2* → H2(g)", "times": "3", "values": "as above"}]}]}, "competing_reactions": {"fastest_steps_of_each_reactant_and_ligand": {"Ir(acac)(CO)2*": [{"step": "Ir(acac)(CO)2* → Ir(acac)(CO)* + CO*", "rev-vdW-DF2": [-0.58, 0.02, 12.5, 12.6, 12.6], "r²SCAN+rVV10": [-0.63, 0.0, 12.7, 12.7, 12.7], "optB88-vdW": [-0.56, 0.01, 12.7, 12.7, 12.7], "RPBE": [-0.76, 0.0, 12.9, 12.9, 12.9], "bonds_at_the_saddle": "Ir–C 2.34 Å", "log10_prefactor": 12.7}, {"step": "Ir(acac)(CO)2* → Ir(CO)2* + acac*", "values": "as above"}, {"step": "Ir(acac)(CO)2* → Ir(CH3C(O)CC(CH3)O)(CO)2* + H*", "rev-vdW-DF2": [-0.46, 1.04, 4.2, 5.9, 7.1], "r²SCAN+rVV10": [-0.48, 1.1, 3.5, 5.3, 6.6], "optB88-vdW": [-0.38, 1.12, 3.3, 5.2, 6.5], "RPBE": [-0.58, 0.93, 5.3, 6.8, 7.9], "bonds_at_the_saddle": "C–H 1.52 Å", "log10_prefactor": 15.0}, {"step": "Ir(acac)(CO)2* → Ir(acac)(CO)2(g)", "rev-vdW-DF2": [4.36, 4.36, -28.1, -20.1, -14.4], "r²SCAN+rVV10": [5.1, 5.1, -36.0, -26.6, -20.0], "optB88-vdW": [4.24, 4.24, -26.9, -19.1, -13.6], "RPBE": [1.97, 1.97, -2.7, 0.9, 3.4], "log10_prefactor": 18.3}], "NH3*": [{"step": "NH3* + O* → NH2* + OH*", "rev-vdW-DF2": [-0.32, 0.82, 5.0, 6.3, 7.2], "r²SCAN+rVV10": [-0.39, 0.89, 4.2, 5.6, 6.6], "optB88-vdW": [-0.3, 0.82, 4.9, 6.2, 7.1], "RPBE": [-0.26, 0.75, 5.7, 6.9, 7.7], "bonds_at_the_saddle": "N–H 1.47 Å, H–O 1.09 Å", "log10_prefactor": 13.4}, {"step": "NH3* → NH2* + H*", "values": "as above"}, {"step": "NH3* + NH* → 2 NH2*", "rev-vdW-DF2": [-0.72, 0.8, 4.1, 5.4, 6.2], "r²SCAN+rVV10": [-0.78, 0.85, 3.6, 4.9, 5.9], "optB88-vdW": [-0.71, 0.8, 4.1, 5.3, 6.2], "RPBE": [-0.67, 0.92, 2.8, 4.3, 5.4], "bonds_at_the_saddle": "N–H 1.24 Å, H–N 1.38 Å", "log10_prefactor": 12.4}, {"step": "NH3* → NH3(g)", "rev-vdW-DF2": [1.46, 1.46, 1.0, 3.4, 5.1], "r²SCAN+rVV10": [1.63, 1.63, -0.8, 2.0, 3.9], "optB88-vdW": [1.43, 1.43, 1.3, 3.7, 5.4], "RPBE": [0.95, 0.95, 6.4, 7.9, 9.0], "log10_prefactor": 16.3}], "acac*": [{"step": "acac* → CH3C(O)CC(CH3)O* + H*", "rev-vdW-DF2": [-0.38, 0.55, 8.3, 9.2, 9.8], "r²SCAN+rVV10": [-0.44, 0.57, 8.1, 9.0, 9.7], "optB88-vdW": [-0.37, 0.57, 8.2, 9.1, 9.7], "RPBE": [-0.48, 0.51, 8.8, 9.6, 10.1], "bonds_at_the_saddle": "C–H 1.49 Å", "log10_prefactor": 14.1}, {"step": "acac* → CH3C(CH)O* + CH3CO*", "values": "as above"}, {"step": "acac* + NH3* → Hacac* + NH2*", "rev-vdW-DF2": [-0.02, 1.06, 2.4, 4.2, 5.4], "r²SCAN+rVV10": [-0.05, 1.14, 1.5, 3.4, 4.8], "optB88-vdW": [0.01, 1.01, 2.9, 4.6, 5.8], "RPBE": [0.14, 1.14, 1.6, 3.5, 4.8], "bonds_at_the_saddle": "N–H 1.43 Å, O–H 1.11 Å", "log10_prefactor": 13.5}], "CO*": [{"step": "CO* → CO(g)", "values": "as above"}, {"step": "CO* → C* + O*", "rev-vdW-DF2": [0.77, 2.07, -9.9, -6.1, -3.5], "r²SCAN+rVV10": [0.7, 2.1, -10.2, -6.4, -3.7], "optB88-vdW": [0.83, 2.17, -11.0, -7.0, -4.3], "RPBE": [1.08, 2.54, -14.8, -10.2, -7.0], "bonds_at_the_saddle": "C–O 1.97 Å", "log10_prefactor": 12.1}]}, "the_precursor_alone": {"about": "One dose and purge of the precursor on the clean face at 400 °C, in rev-vdW-DF2's simulation.", "gases_given_off_less_taken_up_per_nm2": {"CO(g)": 16, "H2(g)": 14, "Ir(acac)(CO)2(g)": -4.5, "CH2CO(g)": 1.8, "C2H2(g)": 0.34, "CH3CHO(g)": 0.13}, "left_on_each_nm2": {"C2*": 5.5}, "one_of_its_routes": "Ir(acac)(CO)2(g) → Ir(s) + 2 CH2CO(g) + 2 CO(g) + 3/2 H2(g) + 1/2 C2*", "steps": [{"step": "Ir(acac)(CO)2(g) → Ir(acac)(CO)2*", "values": "as above"}, {"step": "Ir(acac)(CO)2* → Ir(CO)2* + acac*", "values": "as above"}, {"step": "acac* → CH3C(CH)O* + CH3CO*", "values": "as above"}, {"step": "CH3C(CH)O* → CH3CO* + CH*", "values": "as above"}, {"step": "Ir(CO)2* → Ir(CO)* + CO*", "values": "as above"}, {"step": "CH3CO* → CH2CO* + H*", "times": "2", "values": "as above"}, {"step": "CH2CO* → CH2CO(g)", "times": "2", "rev-vdW-DF2": [2.22, 2.22, -6.1, -2.2, 0.6], "r²SCAN+rVV10": [2.44, 2.44, -8.5, -4.1, -1.1], "optB88-vdW": [2.17, 2.17, -5.6, -1.8, 0.9], "RPBE": [1.55, 1.55, 1.0, 3.7, 5.6], "log10_prefactor": 17.3}, {"step": "Ir(CO)* → Ir* + CO*", "values": "as above"}, {"step": "CO* → CO(g)", "times": "2", "values": "as above"}, {"step": "CH* → C* + H*", "times": "1/2", "values": "as above"}, {"step": "CH* + C* → CHC*", "times": "1/2", "values": "as above"}, {"step": "CHC* → C2* + H*", "times": "1/2", "values": "as above"}, {"step": "2 H* → H2*, with no saddle by assumption", "times": "3/2", "values": "as above"}, {"step": "H2* → H2(g)", "times": "3/2", "values": "as above"}, {"step": "Ir* → Ir(s)", "values": "as above"}]}, "by_thermodynamics": {"about": "Each reactant's most favourable overall reaction by itself or with the film, whatever its rate, among the calculated solids and this network's gases, by rev-vdW-DF2's free energy at 300 °C.", "Ir(acac)(CO)2": {"reaction": "Ir(acac)(CO)2(g) → Ir(s) + 13/4 C(s) + 2 CO2(g) + 7/4 CH4(g)", "electronic energy, and free energy at 200, 300 and 400 °C with each gas at 1 bar, in eV": {"rev-vdW-DF2": [-2.57, -4.21, -4.52, -4.82], "r²SCAN+rVV10": [-2.59, -4.23, -4.54, -4.84], "optB88-vdW": [-2.44, -4.08, -4.39, -4.69], "RPBE": [-2.17, -3.81, -4.12, -4.43]}, "agreement": "The functionals agree on the sign at 300 °C, where they differ by up to 0.42 eV, or 10% of its mean size."}, "NH3": {"reaction": "NH3(g) → 3/2 H2(g) + 1/2 N2(g)", "electronic energy, and free energy at 200, 300 and 400 °C with each gas at 1 bar, in eV": {"rev-vdW-DF2": [0.84, -0.01, -0.12, -0.24], "r²SCAN+rVV10": [0.99, 0.14, 0.03, -0.09], "optB88-vdW": [0.77, -0.08, -0.19, -0.31], "RPBE": [0.8, -0.05, -0.16, -0.28]}, "agreement": "The functionals disagree on the sign at 300 °C, where they differ by up to 0.22 eV, or 176% of its mean size."}}, "decomposition_in_the_gas": {"method": "Single points in Gaussian bases in our DFT code, on PBE0-D3(BJ) structures, for the single steps that a search with the learned potential OrbMol-v2 found likeliest. Saddles have transition-state theory's rates, and bonds that break without one a ceiling, from rejoining at every collision. The rates are for 10 Pa of the vapour in 100 Pa of N2, and are forward ones alone, so less is lost where the products rejoin. Surfaces, chains and routes of several steps aren't counted, and can be far faster. Against 5 measured rates of silanes' and aluminium alkyls' eliminations at high pressure, the rates were off by a mean factor of 18.1 in ωB97M-V, 19.8 in PBE0-D3(BJ) and 86.0 in r²SCAN-D4. As free-energy barriers, in ωB97M-V, 8 differences between them of over 0.2 eV (0.68 on average) were 29% off, and 100% had the right sign. So ωB97M-V missed our pass mark (tenfold, with differences under 50% off and 85% right in sign). No transition metal's rate was checked, nor the slowing at low pressure. These rates aren't in the simulation.", "Ir(acac)(CO)2": {"fastest_at_400_°C": "Ir(acac)(CO)2 → Ir(acac)(CO) + CO", "log10 of a ceiling on the calculated channels' forward rate per second at 200, 300 and 400 °C": {"ωB97M-V": [-11.7, -6.4, -2.7], "PBE0-D3(BJ)": [-14.8, -9.0, -5.0], "r²SCAN-D4": [-15.8, -9.8, -5.7], "ωB97M(2)": [-13.8, -8.1, -4.2], "CCSD(T)": [-12.9, -7.4, -3.6]}}, "NH3": {"fastest_at_400_°C": "NH3 → NH2 + H", "log10 of a ceiling on the calculated channels' forward rate per second at 200, 300 and 400 °C": {"ωB97M-V": [-38.2, -29.6, -23.6], "PBE0-D3(BJ)": [-36.8, -28.6, -22.7], "r²SCAN-D4": [-36.3, -28.1, -22.3], "ωB97M(2)": [-38.4, -29.8, -23.8], "CCSD(T)": [-37.9, -29.4, -23.5]}}}}, "simulated_growth": {"about": "Simulated every 25 °C. Growth is the metal's atoms a nm² in the last cycle, and counts from 0.15. It's unlimited, as in chemical vapour deposition, if it's over 30 or if a dose of the precursor by itself still deposits over a quarter as much after 200 to 1,900 s of it, on the shared steps, which lack any traps or routes that this cycle's add. That deposit may then still be changing, by tenfold or more. What one reactant deposits otherwise is named at about that share, and etching is a net loss of the metal. Such rates assume an endless supply of gas. Self-limited growth needn't be saturated, since the cycle may clear the residues that stop a reactant by itself. A window is where growth is self-limited, the metal's share of the deposit is within 9 at.% of the film's, the precursor doesn't go on depositing with its residues, and no foreign solid is named. One is named only if it's favoured at the end of every dose (in unlimited growth, of the precursor's), among the elements and the incomplete set of compounds, nearly all binary, that were calculated. The face also has to hold over one atom a nm² of each of its foreign elements, even if only in whole ligands, so a solid may be favoured within a window too. Of several, the one that gains most for each of its atoms is named, though another may be more stable. All four functionals put every checked deposition from a halide, a carbonyl or RuO4 too far uphill, by about half of its enthalpy's mean size, so a lack of growth, or etching, may be false even where they agree.", "doubt": "In the model all sites are alike, and each fragment and top has the best place that was found, so on this face every site can act as the step's edge, and the terraces have no paths of their own. As the precursor lands, a ligand already lets go of much of its hold on the metal, so its binding includes that, and its first barriers aren't those of the whole molecule. Whether a search finds such a form is partly chance, and can make similar precursors' binding differ by over 2 eV. The precursor's carbon has no sink in the model's main runs, so any that stays shuts the face, and limits the growth by assumption. A lack of deposition by the precursor alone, or a window's upper end, is therefore no sign that it's stable. In the other limit, if its carbon can also become graphite with no barrier, which may be too easy, the precursor alone first goes on depositing at 200 °C in rev-vdW-DF2. Only bare C atoms and chains become graphite, so any other fragments can jam the face, and delay that by over 100 K. Whether rev-vdW-DF2 has a window rests on which adsorbates are assumed to crowd each other.", "rev-vdW-DF2": {"outcomes": {"50 to 200 °C": "no growth of Ir, with solid C favoured", "225 to 250 °C": "self-limited growth, with solid C favoured", "275 to 650 °C": "self-limited growth"}, "°C": [100, 150, 200, 250, 300, 350, 400], "Ir in a cycle": [0, 0, 0.12, 2.0, 3.9, 3.9, 4.1], "Ir from the precursor alone, with no sink for its carbon": [0, 0, 0, 0.0083, 0, 0.0052, 0.01], "Ir from the precursor alone, if its residues can form solids, and its carbon graphite, with no barrier": [0, 0.021, 5.5, 8.6, 17, 120, 1000], "C left in broken ligands by its first dose": [11, 19, 18, 14, 11, 11, 11], "at_200_°C_where_the_cycles_give_no_growth": {"left_on_each_nm2": {"H*": 4.9, "CHC*": 3.6, "N*": 2.8, "C2*": 1.6}, "most_limiting_step": "C* + N* → CN*, in the dose and purge of NH3. Its barrier on the bare face is 1.28 eV. Made ten times faster both ways, it raises the growth a few cycles later from 0.12 to 0.34, the most of 40 tried that pile up no residue. Over the last 20 of 200 more cycles the mean growth is 0.41 with that haste, and 0.12 without."}}, "r²SCAN+rVV10": {"outcomes": {"50 to 225 °C": "no growth of Ir, with solid C favoured", "250 to 275 °C": "self-limited growth, with solid C favoured", "300 to 650 °C": "self-limited growth"}, "°C": [100, 150, 200, 250, 300, 350, 400], "Ir in a cycle": [0.0097, 0, 0.016, 0.93, 4.0, 4.2, 4.7], "Ir from the precursor alone, with no sink for its carbon": [0.011, 0, 0, 0.0056, 0.016, 0.0093, 0.019], "Ir from the precursor alone, if its residues can form solids, and its carbon graphite, with no barrier": [0.012, 0, 0.024, 5.7, 9.2, 27, 180], "still_changing_in_the_last_cycle": "225 °C", "C left in broken ligands by its first dose": [9.6, 12, 19, 18, 14, 12, 13], "at_225_°C_where_the_cycles_give_no_growth": {"left_on_each_nm2": {"H*": 5.5, "CH3C(CH)O*": 4.2, "N*": 3.2, "CHC*": 0.51}, "most_limiting_step": "CH3C(CH)O* → CH3CO* + CH*, in the dose and purge of NH3. Its barrier on the bare face is 1.05 eV. Made ten times faster both ways, it raises the growth a few cycles later from 0.083 to 0.15, the most of 37 tried that pile up no residue. Over the last 20 of 200 more cycles the mean growth is 0.2 with that haste, and 0.071 without."}}, "optB88-vdW": {"outcomes": {"50 to 175 °C": "no growth of Ir, with solid C favoured", "200 to 250 °C": "self-limited growth, with solid C favoured", "275 °C": "self-limited growth", "300 to 650 °C": "unlimited growth, with solid C favoured"}, "°C": [100, 150, 200, 250, 300, 350, 400], "Ir in a cycle": [0, 0, 0.72, 3.5, 6.8, 13, 32], "Ir from the precursor alone, with no sink for its carbon": [0, 0, 0.028, 0.29, 2.6, 8.1, 25], "Ir from the precursor alone, if its residues can form solids, and its carbon graphite, with no barrier": [0, 0, 0.03, 8.1, 15, 42, 290], "still_changing_in_the_last_cycle": "175 °C", "C left in broken ligands by its first dose": [12, 20, 19, 13, 12, 11, 11], "at_175_°C_where_the_cycles_give_no_growth": {"left_on_each_nm2": {"H*": 4.8, "CH3C(CH)O*": 4.2, "N*": 1.4, "NH2*": 1.1}, "most_limiting_step": "None was confirmed. Making CH2C(O)CC(CH)O* → CH2C(O)CCO* + CH* ten times faster both ways raises the growth a few cycles later from 0.055 to 0.11, the most of 32 tried that pile up no residue, but that gain fades. Over the last 20 of 200 more cycles the mean growth is 0.0067 with that haste, and 0.012 without. No other step was followed so long."}}, "RPBE": {"outcomes": {"50 to 200 °C": "no growth of Ir, with solid C favoured", "225 to 300 °C": "self-limited growth, with solid C favoured", "325 to 650 °C": "self-limited growth"}, "°C": [100, 150, 200, 250, 300, 350, 400], "Ir in a cycle": [0, 0.0053, 0.13, 0.73, 2.5, 4.6, 4.4], "Ir from the precursor alone, with no sink for its carbon": [0, 0, 0, 0, 0, 0, 0], "Ir from the precursor alone, if its residues can form solids, and its carbon graphite, with no barrier": [0, 0, 2.6, 7.0, 36, 780, 11000], "earlier_cycles_that_did_grow_where_the_last_doesn't,_if_ten_or_more": {"200 °C": 25}, "C left in broken ligands by its first dose": [8.7, 14, 15, 12, 11, 11, 11], "at_200_°C_where_the_cycles_give_no_growth": {"left_on_each_nm2": {"N*": 3.7, "C2*": 3.4, "CHC*": 1.1, "CH3C(CH)O*": 0.9}, "most_limiting_step": "C* + N* → CN*, in the dose and purge of NH3. Its barrier on the bare face is 1.41 eV. Made ten times faster both ways, it raises the growth a few cycles later from 0.13 to 0.19, the most of 27 tried that pile up no residue. Over the last 20 of 200 more cycles the mean growth is 0.27 with that haste, and 0.13 without."}}, "rev-vdW-DF2, if every adsorbate crowds every other": {"50 to 350 °C": "no growth of Ir, with solid C favoured", "375 to 425 °C": "unlimited growth, with solid C favoured", "450 °C": "self-limited growth", "475 to 650 °C": "unlimited growth, with solid C favoured"}}, "one_simulated_cycle": {"about": "Cycle 3 of rev-vdW-DF2's simulation at 350 °C, on each nm². Only the largest amounts are given.", "doses": [{"dose": "Ir(acac)(CO)2", "gases_given_off_less_taken_up": {"CO(g)": 14, "H2(g)": 11, "Ir(acac)(CO)2(g)": -3.9, "CH2CO(g)": 1.6, "HCN(g)": 0.45, "C2H2(g)": 0.39, "N2(g)": 0.13}, "left_after_its_purge": {"C2*": 5.5, "N*": 1.1}}, {"dose": "NH3", "gases_given_off_less_taken_up": {"H2(g)": 64000, "NH3(g)": -43000, "N2(g)": 21000, "HCN(g)": 8.6, "C2H4(g)": 0.014}, "left_after_its_purge": {"N*": 1.6, "C2*": 0.79, "C*": 0.51, "CN*": 0.28}}]}, "simulated_window_up_to_400_°C": {"rev-vdW-DF2": "275 to 400 °C", "r²SCAN+rVV10": "300 to 400 °C", "optB88-vdW": "275 °C", "RPBE": "325 to 400 °C", "agreement": "All have one, but no temperature is in all of them.", "rev-vdW-DF2, if every adsorbate crowds every other": "none", "what the precursor's own deposition leaves of each window if its carbon can also become graphite with no barrier": {"rev-vdW-DF2": "none", "r²SCAN+rVV10": "none", "optB88-vdW": "none", "RPBE": "none"}, "caveat": "Within rev-vdW-DF2's window, a long dose of the precursor by itself favours solid C. It might go on decomposing on that solid, which the model can't show, so a real window may end far lower.", "solids_within_a_cycle": "At 350 °C rev-vdW-DF2 favours solid C after Ir(acac)(CO)2, by 1.11 eV an atom. The model keeps such atoms on top, for another dose to remove, so a real film may be less pure, or that solid.", "self-limited growth, without the window's other conditions": {"rev-vdW-DF2": "225 to 400 °C", "r²SCAN+rVV10": "250 to 400 °C", "optB88-vdW": "200 to 275 °C", "RPBE": "225 to 400 °C"}}}